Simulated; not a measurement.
{"material": "amorphous SiO₂/largely crystalline HfO₂ with an oxide layer of 75% Gd and 25% Sr", "family": "dipole layers between amorphous silica and largely crystalline hafnia", "design": {"dopant": "Sr", "codopant": "Gd", "share": 75}, "added_cations_1e14_per_cm2": {"Gd": 5.44, "Sr": 1.81}, "method": "Learned potentials made this structure. NEP89 quenched the two films, and PET-MAD relaxed them, and then, with every mass set to 25 u, melted the middle of the stack at 5000 K, held it at 3200 K for 4.5 ps, cooled it to 1400 K in 9 ps and then to 100 K, and relaxed it. r²SCAN in VASP at 420 eV (PAW, Γ point, dipole correction) then relaxed it for up to 12 steps, towards 0.12 eV/Å. Atoms tagged 0 stayed where the potentials put them, and those tagged 2 moved as one body. A threshold shift is the vacuum step of a blank, which is the same stack with a layer of HfO₂, less this stack's. The learned potential is poor for open 4f shells, so it melted Y in place of Gd, and only the DFT relaxation tells the two apart. There Gd is trivalent, with its 4f electrons held in the core, so their levels are left out of the gap. Our DFT code has no PAW file of Eu, Gd or Yb with 4f in the core, so VASP calculated these cells. The undoped ones are our DFT code's.", "check_against_measurements": "This method missed its check: for six elements, differences between mean shifts were 0.32 V off, where 0.25 was allowed and predicting no change gives 0.44. That supports a large change's direction, and not its size. The other quantities are unchecked. Measured with Gd alone, in other stacks: about −0.35 V from a cap of unknown dose, though +0.11 V without the gate's silicon overlayer (Caraveo-Frescas et al., Applied Physics Letters, 2012). Measured with Sr alone, in other stacks: the most negative of five caps of unknown dose (Kirsch et al., Applied Physics Letters, 2008), whose shifts were 0.25 to 0.6 V in size (Sivasubramani et al., VLSI Symposium 2007).", "limits": "There is no silicon channel, gate metal or fixed charge, and the layer was put at the interface by hand. The potentials have no explicit long-range electrostatics. PET-MAD's energies favour large dipoles more than r²SCAN's do, so it probably exaggerates differences between layers. The slab's free faces can set its gap. The melt's height is fixed by an assumed volume for each oxide, which the added thickness mostly repeats.", "note": "This is one small glass. Its step scatters from glass to glass by 0.6 to 1.2 V, depending on the layer, so only the mean of many is a prediction. A state's shares are of its weight inside VASP's PAW spheres, and another division would give other shares.", "zero_of_the_shifts": "The blank only adds HfO₂ to HfO₂, which should shift nothing, yet its vacuum step lies 0.26 ± 0.05 V from that of the stack with no layer, for an unknown cause. So the zero of these shifts is unsure by about that much, and those from the blank were mostly more negative than the measured ones.", "threshold_shift_of_all_cells_V": {"mean": -0.618, "standard_error": 0.074, "cells": 128, "mean_from_the_stack_with_no_layer": -0.353}, "r2SCAN": {"vacuum_step_hafnia_less_silica_eV": -1.145, "slab_gap_eV": 4.072, "highest_filled_state_shares": {"Si": 0.0, "O": 0.89, "Hf": 0.03, "Sr": 0.0, "Gd": 0.08}, "lowest_empty_state_shares": {"Si": 0.0, "O": 0.14, "Hf": 0.86, "Sr": 0.0, "Gd": 0.0}, "threshold_shift_V": -0.364, "largest_force_left_eV_per_angstrom": 0.159, "dopants": {"Gd": {"effective_coordination_number": 5.03, "oxygen_bond_angstrom": 2.292, "share_of_its_oxygens_on_Si": 0.33, "share_of_its_oxygens_on_Hf": 0.62}, "Sr": {"effective_coordination_number": 6.39, "oxygen_bond_angstrom": 2.721, "share_of_its_oxygens_on_Si": 0.07, "share_of_its_oxygens_on_Hf": 0.87}}, "Si_O_Si_bridges": 44, "oxygens_on_one_Si": 8, "O_O_bonds": 0}, "structure_from_the_learned_potentials": {"cell_angstrom": [10.5, 10.5, 29.0], "elements": "Si O O O O O O Si O Si O O Si O Si Si O O O O O O O Si O Si Si Si O Si O O Si O Si O O O Si Si O O O O O O Si Si O O O O O O Si Si O O O O O Si Si O O O O Si O Si O Si O Hf Hf O Hf Hf Hf O O Hf Hf O O Hf Hf O Hf O O O O O O O Hf O Hf Hf O O O Hf O O O O O O Hf O O Hf O O O Hf O O O Hf O O O Hf O Hf O O O O O O O Hf Hf O Hf Hf O O O O O O Sr Gd Sr Gd O Gd O O O O O Gd O Gd O O Gd", "tags": "0001010101010001011001101010100111000001011010011110001100101100101111101222212122212212112121222111122122112211111112222221122111212121122121111111111111111111111", "positions_angstrom": [[4.192, 7.309, 6.181], [10.113, 2.678, 6.857], [5.676, 0.878, 5.059], [4.274, 4.661, 11.918], [7.445, 2.252, 6.564], [3.973, 2.93, 16.053], [2.158, 2.069, 6.335], [4.854, 8.707, 11.72], [2.629, 6.923, 5.953], [9.843, 0.187, 12.256], [1.363, 6.406, 8.281], [2.255, 5.98, 10.915], [7.486, 5.762, 8.515], [6.693, 7.176, 8.402], [5.198, 10.013, 5.878], [8.323, 0.339, 9.674], [8.448, 8.192, 6.314], [7.872, 5.356, 10.036], [9.283, 5.092, 12.448], [10.499, 6.681, 5.914], [5.989, 3.708, 5.191], [3.775, 3.331, 9.738], [4.238, 7.28, 12.226], [3.377, 1.341, 7.131], [0.188, 7.474, 10.601], [1.363, 6.176, 6.654], [7.663, 9.028, 13.163], [5.959, 2.256, 5.941], [3.934, 9.865, 12.302], [1.162, 3.162, 7.017], [6.44, 9.789, 6.899], [8.505, 3.076, 11.2], [0.964, 6.182, 9.9], [6.38, 8.935, 12.202], [8.837, 1.728, 7.161], [5.156, 6.067, 5.821], [8.263, 9.516, 8.717], [6.666, 4.734, 7.561], [5.213, 7.354, 9.019], [1.495, 2.244, 12.527], [4.788, 8.552, 5.275], [6.122, 3.493, 10.351], [4.922, 5.827, 9.643], [4.737, 2.256, 7.041], [7.034, 0.903, 10.512], [1.644, 3.34, 8.572], [6.424, 5.077, 5.967], [6.978, 2.407, 11.156], [6.472, 2.334, 12.689], [2.625, 1.593, 13.482], [0.019, 1.546, 12.775], [8.926, 6.031, 7.832], [8.643, 1.626, 8.769], [3.774, 10.405, 6.547], [4.782, 4.381, 10.384], [9.056, 4.649, 10.927], [4.245, 7.67, 7.778], [7.83, 5.786, 5.466], [4.995, 8.514, 10.094], [1.404, 4.589, 6.33], [1.197, 3.713, 13.041], [10.351, 7.982, 12.121], [8.938, 6.659, 6.321], [8.978, 0.225, 6.549], [7.194, 8.802, 14.67], [2.813, 1.052, 8.628], [10.446, 4.903, 10.09], [2.505, 2.39, 9.54], [1.831, 2.045, 10.954], [3.308, 5.97, 12.216], [3.591, 8.243, 15.236], [8.029, 9.513, 7.107], [5.885, 2.961, 17.956], [9.66, 1.511, 23.515], [4.412, 9.344, 22.414], [0.914, 7.905, 23.938], [6.161, 1.509, 23.515], [0.452, 5.333, 13.88], [9.66, 6.76, 23.514], [2.795, 2.564, 18.59], [2.662, 8.227, 22.121], [7.91, 9.347, 22.417], [2.662, 6.757, 23.511], [4.833, 1.26, 19.648], [0.908, 5.464, 23.88], [0.911, 4.093, 22.412], [9.577, 0.227, 19.792], [7.906, 5.467, 23.887], [2.981, 4.757, 19.358], [9.72, 0.023, 17.84], [7.912, 2.659, 23.941], [9.39, 5.896, 18.942], [6.162, 2.979, 22.125], [2.104, 7.847, 17.418], [7.912, 7.908, 23.941], [4.41, 7.905, 23.94], [7.91, 4.097, 22.415], [1.18, 5.434, 15.792], [6.118, 10.113, 19.456], [6.181, 2.753, 19.905], [7.778, 4.036, 20.293], [2.661, 2.977, 22.12], [4.409, 2.656, 23.939], [4.278, 1.514, 17.434], [7.906, 0.218, 23.889], [9.649, 0.258, 21.93], [5.376, 8.405, 18.196], [6.108, 0.288, 17.482], [0.914, 2.655, 23.939], [2.657, 0.253, 21.929], [2.244, 0.979, 19.867], [7.664, 1.324, 19.509], [1.134, 4.363, 20.162], [3.008, 6.363, 15.759], [4.411, 0.409, 15.445], [9.129, 1.848, 15.366], [0.385, 1.772, 19.828], [0.912, 9.343, 22.413], [9.66, 8.232, 22.126], [6.156, 0.256, 21.929], [0.908, 0.214, 23.882], [4.411, 4.094, 22.412], [2.658, 5.503, 21.928], [3.435, 6.642, 19.731], [4.587, 4.027, 20.287], [6.161, 6.757, 23.514], [6.155, 5.506, 21.928], [3.466, 8.325, 18.847], [9.795, 7.876, 16.409], [0.925, 9.745, 20.127], [4.412, 0.214, 23.885], [9.352, 4.692, 14.954], [6.162, 8.23, 22.126], [2.894, 10.464, 18.234], [9.649, 5.507, 21.928], [5.545, 4.553, 16.52], [9.724, 4.12, 19.562], [9.661, 2.981, 22.126], [2.661, 1.508, 23.512], [0.54, 9.156, 17.01], [4.411, 5.463, 23.884], [9.464, 3.368, 17.769], [4.837, 5.777, 15.204], [7.87, 9.298, 20.189], [9.552, 0.115, 10.678], [3.666, 5.244, 17.48], [7.065, 6.552, 19.659], [7.917, 1.847, 17.036], [0.795, 2.373, 16.2], [2.608, 9.824, 14.045], [6.989, 5.659, 17.313], [4.738, 2.171, 14.158], [6.604, 3.158, 15.356], [0.583, 7.211, 13.293], [8.454, 10.493, 13.065], [1.165, 10.33, 15.613], [4.411, 9.366, 20.346], [9.183, 5.862, 16.774], [2.639, 5.81, 13.679], [8.346, 3.107, 13.877], [0.465, 9.512, 12.447], [8.759, 8.055, 12.415], [5.533, 9.033, 15.963]]}, "structure_after_r2SCAN": {"cell_angstrom": [10.5, 10.5, 29.0], "elements": "Si O O O O O O Si O Si O O Si O Si Si O O O O O O O Si O Si Si Si O Si O O Si O Si O O O Si Si O O O O O O Si Si O O O O O O Si Si O O O O O Si Si O O O O Si O Si O Si O Hf Hf O Hf Hf Hf O O Hf Hf O O Hf Hf O Hf O O O O O O O Hf O Hf Hf O O O Hf O O O O O O Hf O O Hf O O O Hf O O O Hf O O O Hf O Hf O O O O O O O Hf Hf O Hf Hf O O O O O O Sr Gd Sr Gd O Gd O O O O O Gd O Gd O O Gd", "tags": "0001010101010001011001101010100111000001011010011110001100101100101111101222212122212212112121222111122122112211111112222221122111212121122121111111111111111111111", "positions_angstrom": [[4.192, 7.309, 6.181], [10.113, 2.678, 6.857], [5.676, 0.878, 5.059], [4.481, 4.864, 11.869], [7.445, 2.252, 6.564], [4.093, 2.359, 15.895], [2.158, 2.069, 6.335], [4.893, 8.662, 11.758], [2.629, 6.923, 5.953], [9.8, -0.018, 12.21], [1.363, 6.406, 8.281], [2.237, 5.781, 10.872], [7.486, 5.762, 8.515], [6.693, 7.176, 8.402], [5.198, 10.013, 5.878], [8.32, 0.329, 9.656], [8.448, 8.192, 6.314], [7.859, 5.362, 10.039], [9.508, 5.16, 12.293], [10.499, 6.681, 5.914], [5.989, 3.708, 5.191], [3.687, 3.315, 9.931], [3.82, 7.474, 12.215], [3.377, 1.341, 7.131], [0.242, 7.348, 10.583], [1.363, 6.176, 6.654], [7.724, 8.711, 13.162], [5.959, 2.256, 5.941], [4.303, 9.973, 12.482], [1.162, 3.162, 7.017], [6.44, 9.789, 6.899], [8.473, 3.085, 11.179], [0.964, 6.06, 9.851], [6.412, 8.445, 12.256], [8.837, 1.728, 7.161], [5.156, 6.067, 5.821], [8.263, 9.516, 8.717], [6.666, 4.734, 7.561], [5.213, 7.354, 9.019], [1.431, 1.991, 12.506], [4.788, 8.552, 5.275], [6.103, 3.455, 10.222], [4.892, 5.803, 9.534], [4.737, 2.256, 7.041], [7.02, 0.875, 10.467], [1.644, 3.34, 8.572], [6.424, 5.077, 5.967], [6.949, 2.399, 11.082], [6.43, 2.24, 12.591], [2.465, 1.231, 13.483], [-0.097, 1.379, 12.71], [8.926, 6.031, 7.832], [8.643, 1.626, 8.769], [3.774, 10.405, 6.547], [4.796, 4.393, 10.345], [9.078, 4.624, 10.859], [4.245, 7.67, 7.778], [7.83, 5.786, 5.466], [4.99, 8.489, 10.133], [1.404, 4.589, 6.33], [1.198, 3.481, 12.983], [10.428, 7.776, 12.118], [8.938, 6.659, 6.321], [8.978, 0.225, 6.549], [7.361, 8.466, 14.683], [2.813, 1.052, 8.628], [10.415, 4.799, 9.918], [2.463, 2.36, 9.566], [1.767, 1.848, 10.922], [3.273, 5.921, 12.167], [3.636, 7.722, 15.172], [8.029, 9.513, 7.107], [5.992, 2.45, 17.834], [9.829, 0.934, 23.342], [4.582, 8.767, 22.241], [1.083, 7.328, 23.766], [6.33, 0.932, 23.343], [0.503, 5.127, 13.792], [9.829, 6.183, 23.341], [2.972, 2.036, 18.487], [2.831, 7.651, 21.949], [8.079, 8.77, 22.245], [2.831, 6.18, 23.338], [4.997, 0.721, 19.535], [1.077, 4.888, 23.708], [1.08, 3.517, 22.24], [9.743, -0.289, 19.652], [8.075, 4.89, 23.715], [3.147, 4.175, 19.233], [9.803, -0.534, 17.711], [8.081, 2.082, 23.768], [9.372, 5.598, 18.887], [6.331, 2.403, 21.953], [2.264, 7.26, 17.4], [8.082, 7.332, 23.769], [4.58, 7.329, 23.767], [8.079, 3.52, 22.243], [1.282, 4.883, 15.674], [6.289, 9.59, 19.339], [6.344, 2.206, 19.753], [7.925, 3.488, 20.144], [2.83, 2.4, 21.948], [4.578, 2.079, 23.767], [4.432, 0.963, 17.307], [8.076, -0.359, 23.717], [9.818, -0.319, 21.758], [5.514, 7.876, 18.113], [6.243, -0.23, 17.382], [1.083, 2.079, 23.766], [2.826, -0.324, 21.756], [2.432, 0.422, 19.723], [7.821, 0.784, 19.387], [1.272, 3.886, 19.981], [3.079, 5.852, 15.714], [4.458, -0.15, 15.421], [9.407, 1.476, 15.304], [0.594, 1.185, 19.695], [1.081, 8.767, 22.24], [9.829, 7.655, 21.953], [6.326, -0.32, 21.757], [1.077, -0.362, 23.71], [4.58, 3.518, 22.24], [2.827, 4.926, 21.756], [3.89, 6.018, 19.573], [4.756, 3.458, 20.148], [6.331, 6.18, 23.342], [6.324, 4.929, 21.755], [3.625, 7.745, 18.808], [10.072, 7.348, 16.236], [1.098, 9.162, 19.925], [4.581, -0.362, 23.713], [9.378, 4.399, 14.75], [6.331, 7.654, 21.954], [3.084, 9.918, 18.102], [9.818, 4.93, 21.756], [5.605, 3.95, 16.334], [9.824, 3.863, 19.467], [9.83, 2.405, 21.953], [2.83, 0.931, 23.34], [0.712, 8.646, 16.983], [4.58, 4.887, 23.712], [9.6, 3.073, 17.683], [4.867, 5.241, 15.098], [8.03, 8.785, 20.062], [9.54, 0.024, 10.638], [3.724, 4.625, 17.353], [6.837, 5.985, 19.502], [8.129, 1.35, 16.946], [1.099, 2.139, 16.07], [2.566, 9.218, 13.934], [6.98, 5.126, 17.16], [4.735, 1.465, 13.935], [6.764, 2.577, 15.298], [0.776, 7.102, 13.289], [8.392, 10.239, 12.986], [1.336, 9.807, 15.592], [4.571, 8.838, 20.218], [9.166, 5.405, 16.682], [2.658, 5.556, 13.604], [8.456, 2.676, 13.826], [0.459, 9.35, 12.387], [8.847, 7.812, 12.409], [5.599, 8.511, 15.909]]}, "run_times": ["melt and quench of 2 cells with the learned potential PET-MAD, 64 runs (163 atoms): 2,127 to 6,183 s each on 4 vCPUs (AMD EPYC, Intel Xeon).", "r²SCAN relaxation in VASP, 128 runs (163 atoms): 764 to 6,133 s each on 16 vCPUs (AMD EPYC, Intel Xeon).", "HSE06 single point in VASP, 4 runs (163 atoms): 1,410 to 1,821 s each on 16 vCPUs (AMD EPYC, Intel Xeon)."]}